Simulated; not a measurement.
{"formula": "Zn2SiO4", "space_group": "I-42d", "property": "Seebeck coefficient against doping and temperature", "of": {"carriers": "holes"}, "method": {"name": "Boltzmann equation at a constant relaxation time, on HSE06's bands with spin–orbit coupling", "program": "The DFT code and BoltzTraP2 26.3.1", "known_error": "In our only tests with gaps over 1 eV in r²SCAN, on three oxides and TiCoSb, whose gaps reach 2.2 eV, it fell short of all 14 measured coefficients, typically by a third. Our tests had bands that were fitted to HSE06's levels at fewer k-points."}, "notes": ["Each mass is that of one parabolic band with as many holes and the same conductivity or Seebeck coefficient.", "The values without an axis are for grains of all orientations side by side.", "While one sign of carrier conducts, the coefficient depends on how the relaxation time changes with energy, and not on its length. The second set of values has scattering in proportion to the density of states, which in doped crystals missed measurements by more, nearly always falling short, and sometimes had the wrong sign.", "Doping only moves the Fermi level in the static crystal's bands, which is crude at 10²¹ per cm³. Phonon drag and polarons are left out, and whether the crystal can be so doped or so heated isn't calculated.", "The remaining notes are on the crystal's structure and ground state.", "The measured crystal that matches it was made under high pressure, and may be only metastable at normal pressure.", "A real form can lie above another if it is made at high pressure or temperature. DFT can also misrank two forms, as r²SCAN puts rutile above anatase, and hcp Co above bcc.", "The gap in r²SCAN is typically 20 to 30% too narrow, by our tests."], "caution": "Some of these results are doubtful; see the notes after them.", "structure": {"cell": {"a": 7.013, "c": 6.441}, "sites": [["Zn", "8d", 0.3438, 0.25, 0.125], ["Si", "4a", 0, 0, 0], ["O", "16e", 0.0151, 0.693, 0.3921]], "relaxed_in": "r²SCAN", "starting_structure": "a measured one from the Crystallography Open Database"}, "values": {"net_doping_per_cm3": [1e+18, 1e+19, 1e+20, 1e+21], "seebeck_coefficient_microvolt_per_K": {"300 K": [813, 614, 416, 220], "600 K": [865, 667, 468, 270], "900 K": [891, 693, 494, 296]}, "seebeck_coefficient_with_scattering_by_density_of_states_microvolt_per_K": {"300 K": [788, 590, 393, 206], "600 K": [866, 667, 469, 272], "900 K": [903, 705, 507, 309]}, "seebeck_coefficient_by_axis_microvolt_per_K": {"a": {"300 K": [812, 613, 415, 218], "600 K": [857, 658, 460, 261], "900 K": [881, 683, 484, 285]}, "c": {"300 K": [817, 618, 421, 231], "600 K": [892, 693, 495, 298], "900 K": [918, 719, 521, 322]}}, "conductivity_over_relaxation_time_1e18_per_ohm_m_s": {"300 K": [0.0054, 0.054, 0.54, 5.1], "600 K": [0.0042, 0.042, 0.42, 4.1], "900 K": [0.0035, 0.035, 0.35, 3.4]}, "conductivity_over_relaxation_time_by_axis_1e18_per_ohm_m_s": {"a": {"300 K": [0.0064, 0.064, 0.64, 6.1], "600 K": [0.0048, 0.048, 0.47, 4.6], "900 K": [0.0038, 0.038, 0.38, 3.7]}, "c": {"300 K": [0.0034, 0.034, 0.34, 3.2], "600 K": [0.0031, 0.031, 0.31, 3.0], "900 K": [0.0029, 0.029, 0.29, 2.9]}}, "fermi_level_below_the_valence_band_top_eV": {"300 K": [-0.19, -0.13, -0.07, 0.0], "600 K": [-0.42, -0.31, -0.19, -0.06], "900 K": [-0.67, -0.49, -0.32, -0.13]}, "conductivity_mass_in_electron_masses": {"300 K": [5.2, 5.2, 5.2, 5.5], "600 K": [6.7, 6.7, 6.7, 6.9], "900 K": [8.0, 8.0, 8.0, 8.2]}, "seebeck_mass_in_electron_masses": {"300 K": [12, 12, 12, 11], "600 K": [8.9, 8.9, 8.9, 8.6], "900 K": [7.3, 7.3, 7.2, 7.1]}, "highest_power_factor_over_relaxation_time_1e10_W_per_m_K2_s": {"300 K": 25, "600 K": 30, "900 K": 30}, "doping_at_that_power_factor_per_cm3": {"300 K": 1e+21, "600 K": 1e+21, "900 K": 1e+21}, "seebeck_coefficient_at_that_power_factor_microvolt_per_K": {"300 K": 220, "600 K": 270, "900 K": 296}, "gap_of_these_bands_eV": 4.73}, "ground_state": {"method": "r²SCAN", "program": "dft", "energy_above_hull_meV_per_atom": 16, "magnetic_order": "none"}, "notes_on_the_results": {"notes": ["The holes are so heavy that they may hop rather than move in bands, which the calculation assumes.", "HSE06's levels were calculated at every k-point. A rough fit to them, from r²SCAN's bands, served only to choose the first of those k-points.", "The bands have a gap of 4.73 eV, against a gap of 3.40 eV in r²SCAN with spin–orbit coupling.", "Within 0.3 eV of their top, the valence bands have maxima at a point near k = (0.42, 0, 0.3) (8 valleys), at the zone-boundary point k = (0.5, 0, 0.5) (4 valleys, 0.08 eV lower), at a point near k = (0.24, 0, 0) (4 valleys, 0.12 eV lower) and at the zone-boundary point k = (0.5, 0.5, 0) (2 valleys, with one spin, 0.15 eV lower). Here k is in the reciprocal axes of the conventional cell. Valleys with a barrier of under 15 meV between them count as one. Where the coupling parts the spins, a valley that is named for a point may lie beside it. Where two bands cross, the interpolation can make the crossing look like a valley.", "The sums count the calculated bands' states within 1.2 eV of the band edges, with BoltzTraP2's limit on the Fermi function's argument (fd._FD_XMAX) set to 60. For the second set, our script finds the mean squared velocity at each energy in bins of 0.005 meV, on up to eight randomly shifted k-meshes.", "BoltzTraP2 interpolated the bands from 185 k-points that symmetry leaves distinct, and misses further points near the edges by about 1 meV. As a check, the sums were repeated with those further points in the interpolation, with other random shifts. That changes the given tables of Seebeck coefficients and conductivities by 1% or less, with a coefficient's size taken as at least 86 μV/K and at most 500.", "The highest power factor is sought among the dopings of 10¹⁷ to 10²¹ per cm³ that give the coefficient the carriers' own sign, and leave the Fermi level within 0.5 eV of the gap. At 300, 600 and 900 K it is still rising at one of those limits.", "The remaining notes are on the crystal's structure and ground state.", "The crystal lies 16 meV per atom above another structure of this formula, a measured one (COD 9007627) in space group R-3."]}, "run_times": {"this_property": ["r²SCAN+SOC single point with band energies, 5 runs (14 atoms, 4×4×4 k-mesh): from 9 s (bands at 19 k-points) to 28 s (bands at 79 k-points) on 16 vCPUs, summing to 83 s.", "r²SCAN+SOC single point with band energies (14 atoms, 4×4×4 k-mesh, bands at 6 k-points): 23 s on 4 vCPUs (AMD EPYC).", "Gaussian-process model of a hybrid's correction to the bands, 3 runs: 1 to 2 s each on 4 vCPUs (AMD EPYC), summing to 5 s.", "HSE06+SOC single point with band energies, 4 runs (14 atoms, 3×3×3 k-mesh, light settings): from 86 s (bands at 14 k-points) to 17 min (bands at 112 k-points) on 16 vCPUs, summing to 36 min.", "BoltzTraP2, band interpolation and Boltzmann transport, 2 runs (14 atoms, 20 bands): 70 s (185 irreducible k-points) and 71 s (225 irreducible k-points) on 4 vCPUs (Intel Xeon).", "BoltzTraP2, band interpolation and search for valleys (14 atoms, 20 bands, 185 irreducible k-points): 7 s on 4 vCPUs (Intel Xeon).", "Together these used 10 vCPU-hours."]}}